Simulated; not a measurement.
{"series": "Br on O in InGaZnO₄", "what_changes": "the dopant's concentration, and with it the shape of its ordered array", "about": "These values are gathered from the members' own records, and the series may have further members that aren't given here. A pair of members is compared in the methods that have both. The methods disagree on it if two put it in opposite orders, each by more than any stated margin, and it's otherwise too close to tell if one is within that margin. Signs are counted likewise. A percentage is null where the mean size is within the margin. Agreement between methods doesn't show that they're right.", "quantities": [{"quantity": "free electrons for each dopant, with holes negative", "methods_and_checks": ["Plane-wave PAW calculations in VASP 6.6.1 (our patched build) of ordered supercells with the undoped lattice, on r²SCAN's structures (with rVV10 in a layered host), with no spin–orbit coupling. Our own script unfolds their bands onto the host's."], "members": [{"member": "1.56% of the O sites (7.7×10²⁰ cm⁻³)", "note": "It takes the site O 3a, beside 1 Ga and 3 Zn.", "r²SCAN": 1.0, "TASK": 1.0, "LAK": 1.0}, {"member": "2.78% of the O sites (1.4×10²¹ cm⁻³)", "note": "It takes the site O 3a, beside 1 Ga and 3 Zn.", "HSE06": 1.0, "r²SCAN": 1.0, "TASK": 1.0, "LAK": 1.0}, {"member": "6.25% of the O sites (3.1×10²¹ cm⁻³)", "note": "It takes the site O 3a, beside 1 Ga and 3 Zn. The dopant's neighbours lie only 2.60 Å from the next dopant's, so this structure and its levels may be peculiar to this array. In HSE06, r²SCAN, TASK and LAK its effect on the Fermi level is uncertain. In HSE06, r²SCAN, TASK and LAK it mixes so much with the band that its mass is rough.", "HSE06": 1.0, "r²SCAN": 1.0, "TASK": 1.0, "LAK": 1.0}], "agreement": {"margin": 0.15, "all methods": {"on_each_member's_sign": {"agree": 3, "disagree": 0}, "on_each_pair's_order": {"agree": 0, "disagree": 0, "too_close_to_tell": 3}}, "TASK against r²SCAN": {"on_each_member's_sign": {"agree": 3, "disagree": 0}, "on_each_pair's_order": {"agree": 0, "disagree": 0, "too_close_to_tell": 3}, "mean_difference": 0.0, "mean_absolute_difference_as_percent_of_the_mean_size": 0.0, "mean_absolute_difference_in_changes_between_members_as_percent_of_their_mean_size": null}, "LAK against r²SCAN": {"on_each_member's_sign": {"agree": 3, "disagree": 0}, "on_each_pair's_order": {"agree": 0, "disagree": 0, "too_close_to_tell": 3}, "mean_difference": 0.0, "mean_absolute_difference_as_percent_of_the_mean_size": 0.0, "mean_absolute_difference_in_changes_between_members_as_percent_of_their_mean_size": null}, "HSE06 against r²SCAN": {"on_each_member's_sign": {"agree": 2, "disagree": 0}, "on_each_pair's_order": {"agree": 0, "disagree": 0, "too_close_to_tell": 1}, "mean_difference": 0.0, "mean_absolute_difference_as_percent_of_the_mean_size": 0.0, "mean_absolute_difference_in_changes_between_members_as_percent_of_their_mean_size": null}}}, {"quantity": "the change in the gap between the host's band edges, at the undoped lattice, in eV", "methods_and_checks": ["Plane-wave PAW calculations in VASP 6.6.1 (our patched build) of ordered supercells with the undoped lattice, on r²SCAN's structures (with rVV10 in a layered host), with no spin–orbit coupling. Our own script unfolds their bands onto the host's. None of these functionals has the carriers' dynamical screening, which narrows a real doped crystal's gap, and only the hybrid has part of their exchange. The gap's narrowing by carriers missed our check: for Si in β-Ga₂O₃ and Zn in GaAs, HSE06 gave only about 12% of that inferred from measurements, and the meta-GGAs about 5%. For 11 isovalent dopants in tetrahedral hosts and In₂O₃, HSE06's change of gap, with the lattice free, always had the measured sign, and a median error of 0.02 eV, or 18% (15 to 34% in the meta-GGAs). It missed our check on the differences between one host's dopants. The array's shape matters. For 147 dopants in two shapes of cell, scaled to one concentration, r²SCAN's change of gap differed by a median of 0.012 eV (28% of it), and for one in ten by over 0.04 eV, or more than its own size. The edges are the host's own, at 0.33 of the way from Γ to Z and at Γ, and each is the mean of any states that the dopant splits, at one k-point of the cell. Its own states, a split-off one or another valley may lie further into the gap."], "members": [{"member": "1.56% of the O sites (7.7×10²⁰ cm⁻³)", "note": "It takes the site O 3a, beside 1 Ga and 3 Zn.", "r²SCAN": 0.072, "TASK": 0.041, "LAK": 0.089}, {"member": "2.78% of the O sites (1.4×10²¹ cm⁻³)", "note": "It takes the site O 3a, beside 1 Ga and 3 Zn.", "HSE06": -0.02, "r²SCAN": 0.147, "TASK": 0.105, "LAK": 0.179}, {"member": "6.25% of the O sites (3.1×10²¹ cm⁻³)", "note": "It takes the site O 3a, beside 1 Ga and 3 Zn. The dopant's neighbours lie only 2.60 Å from the next dopant's, so this structure and its levels may be peculiar to this array. In HSE06, r²SCAN, TASK and LAK its effect on the Fermi level is uncertain. In HSE06, r²SCAN, TASK and LAK it mixes so much with the band that its mass is rough.", "HSE06": -0.127, "r²SCAN": 0.242, "TASK": 0.074, "LAK": 0.279}], "agreement": {"margin": 0.01, "all methods": {"on_each_member's_sign": {"agree": 1, "disagree": 2}, "on_each_pair's_order": {"agree": 2, "disagree": 1}}, "TASK against r²SCAN": {"on_each_member's_sign": {"agree": 3, "disagree": 0}, "on_each_pair's_order": {"agree": 2, "disagree": 1}, "mean_difference": -0.0803, "mean_absolute_difference_as_percent_of_the_mean_size": 52.3, "mean_absolute_difference_in_changes_between_members_as_percent_of_their_mean_size": 80.6}, "LAK against r²SCAN": {"on_each_member's_sign": {"agree": 3, "disagree": 0}, "on_each_pair's_order": {"agree": 3, "disagree": 0}, "mean_difference": 0.0287, "mean_absolute_difference_as_percent_of_the_mean_size": 18.7, "mean_absolute_difference_in_changes_between_members_as_percent_of_their_mean_size": 11.8}, "HSE06 against r²SCAN": {"on_each_member's_sign": {"agree": 0, "disagree": 2}, "on_each_pair's_order": {"agree": 0, "disagree": 1}, "mean_difference": -0.268, "mean_absolute_difference_as_percent_of_the_mean_size": 137.8, "mean_absolute_difference_in_changes_between_members_as_percent_of_their_mean_size": 212.6}}}, {"quantity": "the change in the gap once the lattice is free, in eV", "methods_and_checks": ["Plane-wave PAW calculations in VASP 6.6.1 (our patched build) of ordered supercells with the undoped lattice, on r²SCAN's structures (with rVV10 in a layered host), with no spin–orbit coupling. Our own script unfolds their bands onto the host's. None of these functionals has the carriers' dynamical screening, which narrows a real doped crystal's gap, and only the hybrid has part of their exchange. The gap's narrowing by carriers missed our check: for Si in β-Ga₂O₃ and Zn in GaAs, HSE06 gave only about 12% of that inferred from measurements, and the meta-GGAs about 5%. For 11 isovalent dopants in tetrahedral hosts and In₂O₃, HSE06's change of gap, with the lattice free, always had the measured sign, and a median error of 0.02 eV, or 18% (15 to 34% in the meta-GGAs). It missed our check on the differences between one host's dopants. The array's shape matters. For 147 dopants in two shapes of cell, scaled to one concentration, r²SCAN's change of gap differed by a median of 0.012 eV (28% of it), and for one in ten by over 0.04 eV, or more than its own size. The edges are the host's own, at 0.33 of the way from Γ to Z and at Γ, and each is the mean of any states that the dopant splits, at one k-point of the cell. Its own states, a split-off one or another valley may lie further into the gap. To that is added the undoped host's change of gap, in r²SCAN, under the strain that would free the doped cell."], "members": [{"member": "1.56% of the O sites (7.7×10²⁰ cm⁻³)", "note": "It takes the site O 3a, beside 1 Ga and 3 Zn.", "r²SCAN": 0.003, "TASK": -0.028, "LAK": 0.02}, {"member": "2.78% of the O sites (1.4×10²¹ cm⁻³)", "note": "It takes the site O 3a, beside 1 Ga and 3 Zn.", "HSE06": -0.142, "r²SCAN": 0.025, "TASK": -0.017, "LAK": 0.057}, {"member": "6.25% of the O sites (3.1×10²¹ cm⁻³)", "note": "It takes the site O 3a, beside 1 Ga and 3 Zn. The dopant's neighbours lie only 2.60 Å from the next dopant's, so this structure and its levels may be peculiar to this array. In HSE06, r²SCAN, TASK and LAK its effect on the Fermi level is uncertain. In HSE06, r²SCAN, TASK and LAK it mixes so much with the band that its mass is rough.", "HSE06": -0.408, "r²SCAN": -0.039, "TASK": -0.207, "LAK": -0.001}], "agreement": {"margin": 0.01, "all methods": {"on_each_member's_sign": {"agree": 0, "disagree": 2, "too_close_to_tell": 1}, "on_each_pair's_order": {"agree": 3, "disagree": 0}}, "TASK against r²SCAN": {"on_each_member's_sign": {"agree": 1, "disagree": 1, "too_close_to_tell": 1}, "on_each_pair's_order": {"agree": 3, "disagree": 0}, "mean_difference": -0.0803, "mean_absolute_difference_as_percent_of_the_mean_size": 359.7, "mean_absolute_difference_in_changes_between_members_as_percent_of_their_mean_size": 214.1}, "LAK against r²SCAN": {"on_each_member's_sign": {"agree": 1, "disagree": 0, "too_close_to_tell": 2}, "on_each_pair's_order": {"agree": 3, "disagree": 0}, "mean_difference": 0.029, "mean_absolute_difference_as_percent_of_the_mean_size": 129.9, "mean_absolute_difference_in_changes_between_members_as_percent_of_their_mean_size": 32.8}, "HSE06 against r²SCAN": {"on_each_member's_sign": {"agree": 1, "disagree": 1}, "on_each_pair's_order": {"agree": 1, "disagree": 0}, "mean_difference": -0.268, "mean_absolute_difference_as_percent_of_the_mean_size": 837.5, "mean_absolute_difference_in_changes_between_members_as_percent_of_their_mean_size": 315.6}}}, {"quantity": "the Fermi level's depth into the conduction band, in eV", "methods_and_checks": ["Plane-wave PAW calculations in VASP 6.6.1 (our patched build) of ordered supercells with the undoped lattice, on r²SCAN's structures (with rVV10 in a layered host), with no spin–orbit coupling. Our own script unfolds their bands onto the host's. The rise of the absorption edge, or of the Fermi level over the valence edge, missed our check: for 10 donors in oxides and GaN, HSE06's was always above the measured one, by a median of 0.24 eV, or 82%, and the meta-GGAs' by 0.23 to 0.29 eV. It had the right order in 39 of the 41 pairs of one lab's samples that differ by over 0.05 eV. Between two shapes of cell, for 120 donors and acceptors in r²SCAN, the dopant's effect on the Fermi level differed by a median of 0.006 eV (2% of its depth), and for one in ten by over 0.04 eV (9%). Its effect on the mass differed by under 4% of the mass for nine in ten."], "members": [{"member": "1.56% of the O sites (7.7×10²⁰ cm⁻³)", "note": "It takes the site O 3a, beside 1 Ga and 3 Zn.", "r²SCAN": 1.009, "TASK": 0.933, "LAK": 0.976}, {"member": "2.78% of the O sites (1.4×10²¹ cm⁻³)", "note": "It takes the site O 3a, beside 1 Ga and 3 Zn.", "HSE06": 1.373, "r²SCAN": 1.338, "TASK": 1.258, "LAK": 1.303}, {"member": "6.25% of the O sites (3.1×10²¹ cm⁻³)", "note": "It takes the site O 3a, beside 1 Ga and 3 Zn. The dopant's neighbours lie only 2.60 Å from the next dopant's, so this structure and its levels may be peculiar to this array. In HSE06, r²SCAN, TASK and LAK its effect on the Fermi level is uncertain. In HSE06, r²SCAN, TASK and LAK it mixes so much with the band that its mass is rough.", "HSE06": 1.871, "r²SCAN": 1.776, "TASK": 1.613, "LAK": 1.72}], "agreement": {"margin": 0.03, "all methods": {"on_each_member's_sign": {"agree": 3, "disagree": 0}, "on_each_pair's_order": {"agree": 3, "disagree": 0}}, "TASK against r²SCAN": {"on_each_member's_sign": {"agree": 3, "disagree": 0}, "on_each_pair's_order": {"agree": 3, "disagree": 0}, "mean_difference": -0.106, "mean_absolute_difference_as_percent_of_the_mean_size": 7.7, "mean_absolute_difference_in_changes_between_members_as_percent_of_their_mean_size": 11.3}, "LAK against r²SCAN": {"on_each_member's_sign": {"agree": 3, "disagree": 0}, "on_each_pair's_order": {"agree": 3, "disagree": 0}, "mean_difference": -0.0413, "mean_absolute_difference_as_percent_of_the_mean_size": 3.0, "mean_absolute_difference_in_changes_between_members_as_percent_of_their_mean_size": 3.0}, "HSE06 against r²SCAN": {"on_each_member's_sign": {"agree": 2, "disagree": 0}, "on_each_pair's_order": {"agree": 1, "disagree": 0}, "mean_difference": 0.065, "mean_absolute_difference_as_percent_of_the_mean_size": 4.2, "mean_absolute_difference_in_changes_between_members_as_percent_of_their_mean_size": 13.7}}}, {"quantity": "the electrons' optical mass, in free electron masses", "methods_and_checks": ["Plane-wave PAW calculations in VASP 6.6.1 (our patched build) of ordered supercells with the undoped lattice, on r²SCAN's structures (with rVV10 in a layered host), with no spin–orbit coupling. Our own script unfolds their bands onto the host's. The masses missed our check against measured plasma energies: for 10 pairs of host and dopant, HSE06's median error was 32%, and the meta-GGAs' 19 to 34%. In HSE06, Mo in In₂O₃ got no mass, and counts as a miss. P in Ge was within 1%, Sn in In₂O₃ about 10% too light, C in GaAs 45% too heavy, and Nb in SrTiO₃ 65% too light. Two labs' masses for Al in ZnO themselves differ by a factor of 1.8. Between two shapes of cell, for 120 donors and acceptors in r²SCAN, the dopant's effect on the Fermi level differed by a median of 0.006 eV (2% of its depth), and for one in ten by over 0.04 eV (9%). Its effect on the mass differed by under 4% of the mass for nine in ten."], "members": [{"member": "1.56% of the O sites (7.7×10²⁰ cm⁻³)", "note": "It takes the site O 3a, beside 1 Ga and 3 Zn.", "r²SCAN": 0.384, "TASK": 0.392, "LAK": 0.388}, {"member": "2.78% of the O sites (1.4×10²¹ cm⁻³)", "note": "It takes the site O 3a, beside 1 Ga and 3 Zn.", "HSE06": 0.44, "r²SCAN": 0.463, "TASK": 0.469, "LAK": 0.463}, {"member": "6.25% of the O sites (3.1×10²¹ cm⁻³)", "note": "It takes the site O 3a, beside 1 Ga and 3 Zn. The dopant's neighbours lie only 2.60 Å from the next dopant's, so this structure and its levels may be peculiar to this array. In HSE06, r²SCAN, TASK and LAK its effect on the Fermi level is uncertain. In HSE06, r²SCAN, TASK and LAK it mixes so much with the band that its mass is rough.", "HSE06": 0.64, "r²SCAN": 0.694, "TASK": 0.707, "LAK": 0.687}], "agreement": {"margin": 0.05, "all methods": {"on_each_member's_sign": {"agree": 3, "disagree": 0}, "on_each_pair's_order": {"agree": 3, "disagree": 0}}, "TASK against r²SCAN": {"on_each_member's_sign": {"agree": 3, "disagree": 0}, "on_each_pair's_order": {"agree": 3, "disagree": 0}, "mean_difference": 0.009, "mean_absolute_difference_as_percent_of_the_mean_size": 1.8, "mean_absolute_difference_in_changes_between_members_as_percent_of_their_mean_size": 2.3}, "LAK against r²SCAN": {"on_each_member's_sign": {"agree": 3, "disagree": 0}, "on_each_pair's_order": {"agree": 3, "disagree": 0}, "mean_difference": -0.001, "mean_absolute_difference_as_percent_of_the_mean_size": 0.7, "mean_absolute_difference_in_changes_between_members_as_percent_of_their_mean_size": 3.5}, "HSE06 against r²SCAN": {"on_each_member's_sign": {"agree": 2, "disagree": 0}, "on_each_pair's_order": {"agree": 1, "disagree": 0}, "mean_difference": -0.0385, "mean_absolute_difference_as_percent_of_the_mean_size": 6.7, "mean_absolute_difference_in_changes_between_members_as_percent_of_their_mean_size": 13.4}}}, {"quantity": "the electrons' optical mass over that of the undoped host's rigid bands with as many, less one, in %", "methods_and_checks": ["Plane-wave PAW calculations in VASP 6.6.1 (our patched build) of ordered supercells with the undoped lattice, on r²SCAN's structures (with rVV10 in a layered host), with no spin–orbit coupling. Our own script unfolds their bands onto the host's. Between two shapes of cell, for 120 donors and acceptors in r²SCAN, the dopant's effect on the Fermi level differed by a median of 0.006 eV (2% of its depth), and for one in ten by over 0.04 eV (9%). Its effect on the mass differed by under 4% of the mass for nine in ten."], "members": [{"member": "1.56% of the O sites (7.7×10²⁰ cm⁻³)", "note": "It takes the site O 3a, beside 1 Ga and 3 Zn.", "r²SCAN": -1.0, "TASK": -2.0, "LAK": -1.0}, {"member": "2.78% of the O sites (1.4×10²¹ cm⁻³)", "note": "It takes the site O 3a, beside 1 Ga and 3 Zn.", "HSE06": -3.0, "r²SCAN": 0.0, "TASK": -1.0, "LAK": 0.0}, {"member": "6.25% of the O sites (3.1×10²¹ cm⁻³)", "note": "It takes the site O 3a, beside 1 Ga and 3 Zn. The dopant's neighbours lie only 2.60 Å from the next dopant's, so this structure and its levels may be peculiar to this array. In HSE06, r²SCAN, TASK and LAK its effect on the Fermi level is uncertain. In HSE06, r²SCAN, TASK and LAK it mixes so much with the band that its mass is rough.", "HSE06": 1.0, "r²SCAN": 6.0, "TASK": 8.0, "LAK": 7.0}], "agreement": {"margin": 8.0, "all methods": {"on_each_member's_sign": {"agree": 0, "disagree": 0, "too_close_to_tell": 3}, "on_each_pair's_order": {"agree": 0, "disagree": 0, "too_close_to_tell": 3}}, "TASK against r²SCAN": {"on_each_member's_sign": {"agree": 0, "disagree": 0, "too_close_to_tell": 3}, "on_each_pair's_order": {"agree": 0, "disagree": 0, "too_close_to_tell": 3}, "mean_difference": 0.0, "mean_absolute_difference_as_percent_of_the_mean_size": null, "mean_absolute_difference_in_changes_between_members_as_percent_of_their_mean_size": null}, "LAK against r²SCAN": {"on_each_member's_sign": {"agree": 0, "disagree": 0, "too_close_to_tell": 3}, "on_each_pair's_order": {"agree": 0, "disagree": 0, "too_close_to_tell": 3}, "mean_difference": 0.333, "mean_absolute_difference_as_percent_of_the_mean_size": null, "mean_absolute_difference_in_changes_between_members_as_percent_of_their_mean_size": null}, "HSE06 against r²SCAN": {"on_each_member's_sign": {"agree": 0, "disagree": 0, "too_close_to_tell": 2}, "on_each_pair's_order": {"agree": 0, "disagree": 0, "too_close_to_tell": 1}, "mean_difference": -4.0, "mean_absolute_difference_as_percent_of_the_mean_size": null, "mean_absolute_difference_in_changes_between_members_as_percent_of_their_mean_size": null}}}, {"quantity": "the rise of the vertical absorption edge with electrons, at the undoped lattice, in eV", "methods_and_checks": ["Plane-wave PAW calculations in VASP 6.6.1 (our patched build) of ordered supercells with the undoped lattice, on r²SCAN's structures (with rVV10 in a layered host), with no spin–orbit coupling. Our own script unfolds their bands onto the host's. None of these functionals has the carriers' dynamical screening, which narrows a real doped crystal's gap, and only the hybrid has part of their exchange. The rise of the absorption edge, or of the Fermi level over the valence edge, missed our check: for 10 donors in oxides and GaN, HSE06's was always above the measured one, by a median of 0.24 eV, or 82%, and the meta-GGAs' by 0.23 to 0.29 eV. It had the right order in 39 of the 41 pairs of one lab's samples that differ by over 0.05 eV."], "members": [{"member": "1.56% of the O sites (7.7×10²⁰ cm⁻³)", "note": "It takes the site O 3a, beside 1 Ga and 3 Zn.", "r²SCAN": 1.082, "TASK": 0.976, "LAK": 1.067}, {"member": "2.78% of the O sites (1.4×10²¹ cm⁻³)", "note": "It takes the site O 3a, beside 1 Ga and 3 Zn.", "HSE06": 1.362, "r²SCAN": 1.494, "TASK": 1.374, "LAK": 1.491}, {"member": "6.25% of the O sites (3.1×10²¹ cm⁻³)", "note": "It takes the site O 3a, beside 1 Ga and 3 Zn. The dopant's neighbours lie only 2.60 Å from the next dopant's, so this structure and its levels may be peculiar to this array. In HSE06, r²SCAN, TASK and LAK its effect on the Fermi level is uncertain. In HSE06, r²SCAN, TASK and LAK it mixes so much with the band that its mass is rough.", "HSE06": 1.745, "r²SCAN": 2.02, "TASK": 1.689, "LAK": 2.002}], "agreement": {"margin": 0.03, "all methods": {"on_each_member's_sign": {"agree": 3, "disagree": 0}, "on_each_pair's_order": {"agree": 3, "disagree": 0}}, "TASK against r²SCAN": {"on_each_member's_sign": {"agree": 3, "disagree": 0}, "on_each_pair's_order": {"agree": 3, "disagree": 0}, "mean_difference": -0.186, "mean_absolute_difference_as_percent_of_the_mean_size": 12.1, "mean_absolute_difference_in_changes_between_members_as_percent_of_their_mean_size": 24.0}, "LAK against r²SCAN": {"on_each_member's_sign": {"agree": 3, "disagree": 0}, "on_each_pair's_order": {"agree": 3, "disagree": 0}, "mean_difference": -0.012, "mean_absolute_difference_as_percent_of_the_mean_size": 0.8, "mean_absolute_difference_in_changes_between_members_as_percent_of_their_mean_size": 1.6}, "HSE06 against r²SCAN": {"on_each_member's_sign": {"agree": 2, "disagree": 0}, "on_each_pair's_order": {"agree": 1, "disagree": 0}, "mean_difference": -0.203, "mean_absolute_difference_as_percent_of_the_mean_size": 11.6, "mean_absolute_difference_in_changes_between_members_as_percent_of_their_mean_size": 27.2}}}, {"quantity": "the lattice's mean linear strain over the dopants' density, in Å³", "methods_and_checks": ["r²SCAN in VASP 6.6.1 (our patched build): the stress of an ordered supercell, relaxed at the undoped lattice, over the host's stiffness. Against measured lattices, for 17 dopants in Si, Ge, diamond, GaAs, GaSb and two oxides, the median error in the strain over the dopants' density was 0.25 Å³, or 9%, with every sign right, which passed our check. In those oxides, Nb's in SrTiO₃ was 1% too large, and Sn's in In₂O₃ 37% too small. It has no layered host."], "members": [{"member": "1.56% of the O sites (7.7×10²⁰ cm⁻³)", "note": "It takes the site O 3a, beside 1 Ga and 3 Zn.", "r²SCAN": 6.28}, {"member": "2.78% of the O sites (1.4×10²¹ cm⁻³)", "note": "It takes the site O 3a, beside 1 Ga and 3 Zn.", "r²SCAN": 6.41}, {"member": "6.25% of the O sites (3.1×10²¹ cm⁻³)", "note": "It takes the site O 3a, beside 1 Ga and 3 Zn. The dopant's neighbours lie only 2.60 Å from the next dopant's, so this structure and its levels may be peculiar to this array. In HSE06, r²SCAN, TASK and LAK its effect on the Fermi level is uncertain. In HSE06, r²SCAN, TASK and LAK it mixes so much with the band that its mass is rough.", "r²SCAN": 6.49}]}]}